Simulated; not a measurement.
{"formula": "HfGe2O6", "space_group": "C2/c", "property": "point defect", "of": {"defect": "interstitial Hf"}, "method": {"name": "r²SCAN supercell at one k-point, searched from several starting structures in PBEsol, corrected for its size, and set against HSE06's band edges", "program": "VASP 6.6.1, with our DFT code for the band edges and the permittivity, and pydefect 0.10.1 for the correction", "known_error": "This sort of defect wasn't checked systematically, but donors' levels deeper than 0.1 eV were 0.4 eV from measured ones on average, and anion vacancies' 0.6 eV; formation energies were 0.5 eV off for Schottky and Frenkel pairs, nearly all in halides, and a like calculation of neutral oxygen vacancies was 0.8 eV off."}, "notes": ["Charges from +4 to 0 were calculated, in a supercell of 72 atoms whose images lie 10.2 Å apart. There, at one mean-value k-point, away from Γ, VASP relaxed nine defect structures with PBEsol, and then, with r²SCAN, the best at each charge that the defect held. A relaxation stops, often at its first step in the second functional, once it is predicted to gain under 4 meV more in the first or 8 meV in the second, and that gain is counted. One that runs out of steps may have up to 50 meV left. The size correction (after Kumagai and Oba) uses a static permittivity of 7.5 to 9.1 by axis.", "Each charge's spin was chosen at a k-point that splits degenerate levels, and in PBEsol unless another came close there, so a higher one may be the true one. Only its likeliest places were calculated, so a lower one may have been missed. Only the nearest neighbours are listed, so longer bonds may be left out.", "The remaining notes are on the crystal's structure and ground state.", "The gap in r²SCAN is typically 20 to 30% too narrow, by our tests."], "caution": "Some of these results are doubtful; see the notes after them.", "structure": {"cell": {"a": 10.187, "b": 9.296, "c": 5.649, "beta": 109.46}, "sites": [["Hf", "4e", 0, 0.107, 0.25], ["Ge", "8f", 0.2012, 0.417, 0.2505], ["O", "8f", 0.1147, 0.0627, 0.6298], ["O", "8f", 0.134, 0.4913, 0.953], ["O", "8f", 0.1456, 0.2405, 0.2303]], "relaxed_in": "r²SCAN", "starting_structure": "a calculated one from the Alexandria database"}, "values": {"stable_charges": null, "transition_levels": null, "formation_energy_with_fermi_level_at_valence_band_top_eV": null, "formation_energy_with_fermi_level_in_mid_gap_eV": null}, "ground_state": {"method": "r²SCAN", "program": "our DFT code", "energy_above_hull_meV_per_atom": 63, "magnetic_order": "none"}, "notes_on_the_results": {"notes": ["The band edges are HSE06's, by our DFT code, 6.0 eV apart. Aligned by the mean electrostatic potential, HSE06's valence-band top lies 0.82 eV below r²SCAN's, and its conduction-band bottom 0.38 eV above r²SCAN's, whose gap is 4.76 eV with the supercell's settings. These values leave out spin–orbit coupling, which hardly changes the ground state's gap. Unless it is said below, a deep level stays put while those edges move, so its depth changes by that edge's shift.", "The defect's levels aren't settled, since at a charge of +4, +3, +2 and 0 the whole cell rearranged. Started from the same rearrangement, the perfect supercell gains nothing that matters in PBEsol, so the rearrangement is the defect's own, and reaches too far for this cell.", "The study goes on without counting those runs of the defect, so none of the numbers below is settled. That leaves no calculated state at a charge of +4, +3 and 0, though one there may be stable. It may lie far lower, so any formation energy below may be far too high, and any charge beyond those that were calculated is a guess. As the Fermi level rises through the gap, the defect's charge goes from +2 to +1, then 0. (+2/+1) lies 3.83 eV above the valence-band top and 2.14 eV below the conduction-band bottom. (+1/0) isn't settled: at a charge of 0, a state that holds its electron may be missing. It isn't known whether the defect can turn negative.", "At a charge of +2, it has 4 O at 1.91 to 2.22 Å, and one O atom has moved 1.4 Å off its site. At a charge of +1, with one unpaired electron and 36% of the atoms' spin on one Ge, it has 4 O at 1.92 to 2.21 Å, and one O atom has moved 2.1 Å off its site.", "Formation energy, not settled: 3.24 eV with the Fermi level in mid-gap (−2.72 eV at the valence-band top and 6.96 eV or less at the conduction-band bottom), under the conditions of growth that favour the defect most, with a chemical potential, counted from the element at 0 K, of −6.06 eV for Hf, in equilibrium with elemental Ge, solid GeO₂ from the Materials Project and solid HfGeO₄ from the Materials Project. Under the conditions that favour it least, it costs 3.25 eV more. Where the energy is below zero, the defect would form until it had moved the Fermi level. These energies put the crystal 63 meV per atom above its competing phases of other formulas, so it is taken as level with them, which narrows the chemical potentials' range or fixes them.", "At a charge of +1 the defect can capture a hole from the valence-band top, which frees 3.83 eV. Its luminescence isn't settled, since its levels aren't, so these numbers are only for information. The atoms then move, by 8.1 amu^½ Å in mass-weighted distance, and give 1.25 eV to phonons, so the emission peaks at 2.58 eV. Of that relaxation, 0.51 eV is the correction for the cell's size, mostly for the ions' polarisation beyond it. The motion and its forces are only those within the cell. By the forces that set off that motion, the phonons' mean energy is 63 meV, and so the Huang–Rhys factor is 20. That makes the band 0.66 eV wide at half its height in the cold, and 0.72 eV at 300 K. The two states' parabolas cross 1.3 eV up, which is the classical barrier to capture without light. Any error in HSE06's gap passes into these energies.", "At a charge of +4, +3, +2 and 0 at least one starting structure didn't settle, or rearranged the whole cell, and is left out. Where Hf has a partly filled d or f shell, its levels are less sure, since r²SCAN misplaces such a shell.", "These further numbers aren't settled. States at a charge of +4, +3, +2 and 0 aren't counted, since the whole cell rearranged. If they are counted, then by r²SCAN's own states, at +4, +3, +2, +1 and 0, (+4/+2) lies 2.69 eV below the conduction-band bottom, the metastable (+1/0) lies 2.60 eV below the conduction-band bottom, (+2/0) lies 2.15 eV below the conduction-band bottom and the uncounted state at a charge of +3 misses being stable by 0.81 eV. The formation energy in mid-gap is then 2.22 eV, under the conditions of growth that favour the defect most."]}, "run_times": {"this_property": ["Our DFT code, r²SCAN single point (18 atoms, 36 k-points): 16 s on 4 vCPUs (Intel Xeon Platinum 8259CL).", "Our DFT code, HSE06 single point (18 atoms, 24 k-points): 44 s on 16 vCPUs (AMD EPYC).", "Our DFT code, r²SCAN single point with band energies (18 atoms, 75 k-points, bands at 4 k-points): 16 s on 4 vCPUs (AMD EPYC).", "Our DFT code, r²SCAN DFPT Γ-point phonons, permittivity and Born charges with their ground state (18 atoms, 36 k-points, further k-points of its own for the field's response): 46 s on 16 vCPUs (AMD EPYC).", "pydefect, finite-size charge corrections, 14 runs: 2 to 4 s each on 4 vCPUs (AMD EPYC), summing to 39 s.", "Its runs, timed or not, include those on the perfect crystal, and any on an element, but not those behind its hull of competing phases."]}}